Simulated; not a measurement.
{"formula": "C4H4BrN2NaO3", "space_group": "C2/c", "property": "phonon spectrum", "method": {"name": "harmonic phonons by finite displacements in r²SCAN+rVV10", "program": "The DFT code for the forces and phonopy 4.13 for the interpolation, with our own scripts for the force constants and sums", "known_error": "In our tests of r²SCAN on insulators without moments, the highest optical frequency at Γ, without any longitudinal shift, was typically 1.3% from the measured one (91 crystals) and the entropy at 298 K 1.2% (62), with nine in ten within about 6 and 4%, but one soft polar mode was 30% too low."}, "notes": ["The force constants are from frozen waves at 6 distinct wavevectors, on a superlattice that is at least 14 Å across.", "The LO–TO splitting is from Born charges and ε∞ found by perturbation theory with r²SCAN.", "The optical frequencies at Γ are without the shift of the longitudinal modes.", "The sums over the modes are given whether or not the crystal survives to each temperature, and leave out anharmonicity and thermal expansion.", "An instability between the calculated wavevectors could be missed, as could a weak one to a uniform strain.", "The Debye temperature is that of a Debye spectrum with the same mean frequency, and can lie far from the usual one, which rests on the sound waves.", "The dispersion's lines are in the reciprocal axes of the conventional cell, and run from Γ up to the wave that doubles the primitive cell. A point with * is interpolated, which is least sure for the lowest branches, and can make a real mode imaginary. At ζ = 0 the longitudinal modes have their shift for that direction. Only the lowest and the highest modes are listed, and … stands for the rest.", "Wavevectors q are in the reciprocal axes of the conventional cell.", "The remaining notes are on the crystal's structure and ground state.", "The gap in r²SCAN+rVV10 is typically 20 to 30% too narrow, by our tests."], "caution": "The crystal's structure or ground state is in some doubt; see the notes after the results.", "values": {"has_imaginary_modes": false, "highest_frequency_cm-1": 3260, "optical_frequencies_at_gamma_cm-1": [40, 53, 56, 60, 61, 66, 71, 74, 75, 75, 76, 79, 80, 80, 86, 88, 91, 95, 97, 98, 100, 106, 107, 111, 114, 115, 118, 123, 127, 130, 133, 133, 136, 163, 169, 171, 175, 176, 177, 180, 186, 191, 199, 199, 202, 204, 208, 208, 210, 214, 220, 222, 223, 233, 234, 235, 237, 396, 397, 399, 400, 403, 404, 404, 405, 456, 460, 462, 467, 508, 508, 508, 509, 536, 540, 540, 546, 601, 602, 607, 609, 635, 635, 637, 637, 669, 669, 671, 671, 750, 750, 760, 760, 806, 806, 809, 809, 811, 812, 856, 856, 920, 921, 923, 925, 937, 938, 939, 940, 959, 962, 964, 965, 1047, 1048, 1048, 1049, 1170, 1170, 1180, 1181, 1241, 1243, 1244, 1246, 1300, 1300, 1307, 1307, 1346, 1347, 1350, 1371, 1374, 1377, 1385, 1392, 1427, 1427, 1428, 1428, 1442, 1443, 1448, 1449, 1466, 1467, 1468, 1468, 1706, 1708, 1718, 1719, 1719, 1723, 1740, 1765, 1769, 1770, 1770, 1782, 2995, 2996, 2997, 2998, 3152, 3152, 3153, 3154, 3157, 3158, 3158, 3163, 3239, 3239, 3240, 3251], "highest_longitudinal_frequency_at_gamma_cm-1": 3260, "frequencies_at_zone_boundary_cm-1": {"q = (0, 0, 1/2)": [19, 19, 41, 41, 52, 52, 58, 58, 67, 67, 71, 71, 75, 75, 80, 80, 84, 84, 93, 93, 97, 97, 98, 98, 109, 109, 111, 111, 117, 117, 125, 125, 128, 128, 137, 137, 164, 164, 173, 173, 175, 175, 185, 185, 192, 192, 205, 205, 208, 208, 212, 212, 216, 216, 226, 226, 235, 235, 236, 236, 398, 398, 399, 399, 403, 403, 405, 405, 461, 461, 467, 467, 508, 508, 509, 509, 538, 538, 547, 547, 602, 602, 608, 608, 636, 636, 636, 636, 669, 669, 671, 671, 750, 750, 760, 760, 806, 806, 809, 809, 812, 812, 856, 856, 921, 921, 924, 924, 937, 937, 940, 940, 961, 961, 964, 964, 1048, 1048, 1048, 1048, 1170, 1170, 1180, 1180, 1242, 1242, 1246, 1246, 1300, 1300, 1307, 1307, 1348, 1348, 1371, 1371, 1376, 1376, 1391, 1391, 1427, 1427, 1428, 1428, 1443, 1443, 1449, 1449, 1466, 1466, 1468, 1468, 1707, 1707, 1721, 1721, 1721, 1721, 1763, 1763, 1770, 1770, 1782, 1782, 2996, 2996, 2997, 2997, 3152, 3152, 3154, 3154, 3158, 3158, 3163, 3163, 3240, 3240, 3251, 3251], "q = (1/2, 1/2, 0)": [39, 47, 50, 54, 59, 61, 65, 66, 69, 74, 74, 77, 78, 81, 82, 84, 86, 87, 87, 94, 95, 98, 102, 103, 106, 106, 109, 113, 117, 118, 123, 125, 126, 133, 135, 137, 171, 172, 174, 175, 179, 179, 183, 184, 188, 190, 193, 197, 198, 202, 207, 208, 214, 215, 220, 222, 232, 233, 247, 249, 396, 396, 398, 399, 403, 404, 407, 412, 458, 459, 460, 461, 508, 508, 510, 512, 538, 539, 540, 543, 601, 605, 606, 609, 635, 635, 638, 638, 668, 669, 671, 671, 750, 750, 759, 760, 784, 798, 811, 831, 834, 840, 844, 849, 923, 924, 924, 925, 938, 938, 939, 940, 960, 961, 962, 963, 1046, 1046, 1048, 1048, 1175, 1175, 1176, 1177, 1242, 1244, 1246, 1247, 1304, 1304, 1305, 1305, 1346, 1346, 1357, 1357, 1375, 1378, 1385, 1385, 1422, 1428, 1429, 1434, 1439, 1447, 1453, 1456, 1464, 1464, 1466, 1468, 1706, 1707, 1717, 1723, 1729, 1729, 1740, 1741, 1768, 1769, 1775, 1778, 2996, 2996, 2996, 2997, 3152, 3153, 3153, 3153, 3159, 3159, 3170, 3170, 3237, 3238, 3244, 3245], "q = (1/2, 1/2, 1/2)": [41, 43, 49, 55, 58, 60, 66, 66, 71, 72, 74, 76, 79, 79, 80, 84, 86, 88, 90, 94, 96, 99, 102, 103, 104, 106, 112, 114, 115, 118, 124, 127, 128, 129, 131, 138, 168, 172, 175, 176, 179, 180, 182, 185, 190, 190, 191, 194, 200, 202, 206, 211, 211, 214, 221, 224, 233, 233, 247, 247, 396, 397, 398, 398, 403, 405, 406, 412, 458, 459, 460, 461, 508, 508, 511, 512, 538, 539, 540, 543, 601, 605, 606, 609, 636, 636, 637, 637, 669, 669, 671, 671, 750, 750, 759, 760, 784, 798, 812, 831, 834, 839, 844, 848, 923, 924, 924, 925, 938, 938, 938, 940, 961, 961, 961, 963, 1046, 1047, 1048, 1048, 1175, 1175, 1176, 1176, 1242, 1245, 1246, 1246, 1303, 1304, 1305, 1305, 1348, 1350, 1355, 1356, 1375, 1378, 1384, 1385, 1422, 1428, 1429, 1434, 1439, 1447, 1453, 1456, 1464, 1464, 1466, 1468, 1706, 1707, 1719, 1726, 1727, 1730, 1734, 1745, 1768, 1770, 1774, 1778, 2996, 2996, 2997, 2997, 3152, 3153, 3153, 3153, 3158, 3159, 3170, 3170, 3236, 3240, 3241, 3247], "q = (1, 0, 0)": [44, 51, 54, 56, 59, 59, 59, 60, 65, 73, 73, 74, 75, 80, 85, 86, 87, 87, 89, 92, 100, 104, 106, 106, 107, 107, 112, 114, 118, 120, 123, 124, 124, 127, 128, 135, 166, 167, 171, 175, 175, 179, 180, 186, 190, 191, 194, 201, 203, 206, 213, 216, 216, 217, 224, 226, 234, 235, 236, 240, 396, 396, 396, 400, 406, 410, 412, 412, 455, 455, 462, 462, 511, 511, 512, 512, 537, 538, 540, 541, 604, 605, 605, 606, 635, 637, 638, 638, 668, 668, 670, 671, 750, 750, 760, 760, 792, 792, 810, 811, 839, 840, 844, 844, 921, 921, 924, 925, 938, 938, 940, 941, 960, 961, 962, 964, 1046, 1046, 1047, 1047, 1170, 1172, 1179, 1181, 1245, 1246, 1247, 1249, 1301, 1302, 1308, 1308, 1346, 1346, 1350, 1365, 1372, 1376, 1385, 1386, 1430, 1430, 1434, 1435, 1446, 1446, 1453, 1459, 1464, 1465, 1465, 1466, 1705, 1706, 1717, 1718, 1721, 1740, 1753, 1761, 1763, 1770, 1771, 1773, 2995, 2995, 2997, 2998, 3152, 3153, 3154, 3154, 3162, 3165, 3171, 3186, 3236, 3241, 3242, 3244], "q = (1, 0, 1/2)": [45, 45, 53, 53, 60, 60, 64, 64, 69, 69, 75, 75, 78, 78, 82, 82, 92, 92, 98, 98, 99, 99, 102, 102, 107, 107, 112, 112, 116, 116, 123, 123, 125, 125, 130, 130, 166, 166, 172, 172, 178, 178, 183, 183, 192, 192, 196, 196, 208, 208, 213, 213, 216, 216, 225, 225, 233, 233, 238, 238, 395, 395, 398, 398, 408, 408, 412, 412, 455, 455, 462, 462, 511, 511, 512, 512, 537, 537, 541, 541, 605, 605, 606, 606, 636, 636, 637, 637, 669, 669, 670, 670, 750, 750, 760, 760, 792, 792, 811, 811, 840, 840, 844, 844, 921, 921, 924, 924, 938, 938, 940, 940, 961, 961, 962, 962, 1046, 1046, 1046, 1046, 1171, 1171, 1180, 1180, 1246, 1246, 1247, 1247, 1301, 1301, 1308, 1308, 1346, 1346, 1358, 1358, 1374, 1374, 1385, 1385, 1430, 1430, 1434, 1434, 1446, 1446, 1456, 1456, 1464, 1464, 1466, 1466, 1706, 1706, 1718, 1718, 1731, 1731, 1756, 1756, 1768, 1768, 1771, 1771, 2995, 2995, 2997, 2997, 3153, 3153, 3154, 3154, 3163, 3163, 3178, 3178, 3236, 3236, 3246, 3246]}, "dispersion_cm-1": {"(ζ, 0, 0)": {"ζ = 0": [0, 0, 0, 40, 53, 56, 60, 61, 66, 71, 74, 75, 76, 76, 80, 80, 80, "…", 3187, 3239, 3240, 3245, 3251], "ζ = 1/2*": [26, 30, 46, 53, 55, 57, 59, 65, 68, 68, 72, 73, 76, 78, 79, "…", 3187, 3238, 3239, 3245, 3248], "ζ = 1": [44, 51, 54, 56, 59, 59, 59, 61, 65, 73, 73, 74, 75, 79, 85, "…", 3186, 3236, 3241, 3242, 3244]}, "(0, ζ, 0)": {"ζ = 0": [0, 0, 0, 40, 53, 56, 60, 61, 66, 71, 74, 75, 75, 76, 79, 80, 80, 87, "…", 3173, 3239, 3239, 3240, 3252], "ζ = 1/2*": [36, 42, 49, 58, 63, 64, 65, 66, 68, 70, 72, 78, 79, 79, 80, "…", 3167, 3235, 3240, 3243, 3245], "ζ = 1": [44, 51, 54, 56, 59, 59, 59, 61, 65, 73, 73, 74, 75, 79, 85, "…", 3186, 3236, 3241, 3242, 3244]}, "(0, 0, ζ)": {"ζ = 0": [0, 0, 0, 40, 53, 56, 60, 61, 66, 71, 74, 75, 76, 76, 80, 80, 80, "…", 3164, 3239, 3240, 3251, 3252], "ζ = 1/4*": [10, 17, 28, 37, 52, 56, 57, 64, 64, 71, 72, 72, 75, 75, 79, "…", 3164, 3239, 3240, 3251, 3252], "ζ = 1/2": [19, 19, 41, 41, 52, 52, 58, 58, 67, 67, 71, 71, 75, 75, 80, 80, 84, 84, 93, 93, 97, 97, 98, 98, 109, 109, 111, 111, 117, 117, "…", 3153, 3153, 3158, 3158, 3163, 3163, 3240, 3240, 3251, 3251]}}, "density_of_states": {"bin_width_cm-1": 200, "percent_of_modes": [27, 9, 9, 10, 10, 4, 9, 7, 7, 0, 0, 0, 0, 0, 2, 4, 2]}, "mean_frequency_cm-1": 913, "mean_frequency_by_element_cm-1": {"Na": 183, "C": 941, "O": 504, "N": 748, "H": 1665, "Br": 83}, "debye_temperature_of_the_mean_frequency_K": 1752, "widest_gap_cm-1": 1210, "branch_groups": [{"branches": 36, "range_cm-1": [0, 140], "kinetic_energy_percent": {"Br": 33, "O": 30, "C": 16, "N": 11}}, {"branches": 24, "range_cm-1": [161, 252], "kinetic_energy_percent": {"Na": 39, "O": 24, "N": 19, "C": 11}}, {"branches": 8, "range_cm-1": [394, 415], "kinetic_energy_percent": {"O": 74, "N": 13}}, {"branches": 4, "range_cm-1": [455, 467], "kinetic_energy_percent": {"C": 40, "H": 31, "O": 18, "N": 11}}, {"branches": 4, "range_cm-1": [507, 515], "kinetic_energy_percent": {"O": 38, "C": 32, "N": 27}}, {"branches": 4, "range_cm-1": [536, 548], "kinetic_energy_percent": {"C": 47, "O": 20, "H": 20, "N": 12}}, {"branches": 4, "range_cm-1": [601, 609], "kinetic_energy_percent": {"C": 64, "H": 22, "O": 11}}, {"branches": 4, "range_cm-1": [635, 638], "kinetic_energy_percent": {"C": 40, "O": 32, "H": 15, "N": 13}}, {"branches": 4, "range_cm-1": [668, 672], "kinetic_energy_percent": {"O": 62, "C": 35}}, {"branches": 2, "range_cm-1": [750, 751], "kinetic_energy_percent": {"C": 78}}, {"branches": 2, "range_cm-1": [759, 760], "kinetic_energy_percent": {"C": 78}}, {"branches": 8, "range_cm-1": [784, 856], "kinetic_energy_percent": {"H": 86}}, {"branches": 4, "range_cm-1": [920, 926], "kinetic_energy_percent": {"C": 71, "H": 18}}, {"branches": 4, "range_cm-1": [937, 941], "kinetic_energy_percent": {"C": 37, "H": 33, "N": 21}}, {"branches": 4, "range_cm-1": [959, 965], "kinetic_energy_percent": {"C": 41, "N": 34, "H": 20}}, {"branches": 4, "range_cm-1": [1046, 1049], "kinetic_energy_percent": {"N": 56, "H": 29}}, {"branches": 4, "range_cm-1": [1170, 1181], "kinetic_energy_percent": {"H": 75, "C": 19}}, {"branches": 4, "range_cm-1": [1241, 1249], "kinetic_energy_percent": {"C": 58, "N": 23, "H": 19}}, {"branches": 4, "range_cm-1": [1300, 1308], "kinetic_energy_percent": {"H": 62, "C": 33}}, {"branches": 8, "range_cm-1": [1346, 1392], "kinetic_energy_percent": {"H": 59, "C": 35}}, {"branches": 12, "range_cm-1": [1422, 1469], "kinetic_energy_percent": {"H": 34, "C": 30, "N": 28}}, {"branches": 2, "range_cm-1": [1705, 1708], "kinetic_energy_percent": {"C": 61, "O": 26}}, {"branches": 10, "range_cm-1": [1717, 1785], "kinetic_energy_percent": {"C": 64, "O": 29}}, {"branches": 4, "range_cm-1": [2995, 2998], "kinetic_energy_percent": {"H": 94}}, {"branches": 8, "range_cm-1": [3151, 3190], "kinetic_energy_percent": {"H": 92}}, {"branches": 4, "range_cm-1": [3235, 3260], "kinetic_energy_percent": {"H": 92}}], "zero_point_energy_meV_per_atom": 169.8, "vibrational_free_energy_meV_per_atom": {"50 K": 170, "100 K": 168, "200 K": 159, "298 K": 146, "600 K": 83, "1000 K": -42}, "vibrational_entropy_J_per_K_mol_atoms": {"50 K": 1.9, "100 K": 5.2, "200 K": 10.6, "298 K": 14.8, "600 K": 25.0, "1000 K": 34.8}, "isochoric_heat_capacity_J_per_K_mol_atoms": {"50 K": 3.3, "100 K": 6.2, "200 K": 9.5, "298 K": 12.0, "600 K": 17.3, "1000 K": 20.7}, "isochoric_specific_heat_at_298_K_J_per_g_K": 0.777, "mean_on_site_force_constant_N_per_m": {"Na": 50, "C": 875, "O": 479, "N": 796, "H": 229, "Br": 38}, "rms_displacement_along_one_axis_at_298_K_Å": {"Na": 0.141, "C": 0.135, "O": 0.162, "N": 0.144, "H": 0.203, "Br": 0.145}, "rms_displacement_along_one_axis_at_0_K_Å": {"Na": 0.069, "C": 0.062, "O": 0.074, "N": 0.068, "H": 0.138, "Br": 0.054}, "rms_displacement_by_axis_at_298_K_Å": {"Na": {"a": 0.138, "b": 0.148, "c": 0.136}, "C": {"a": 0.128, "b": 0.153, "c": 0.123}, "O": {"a": 0.151, "b": 0.186, "c": 0.145}, "N": {"a": 0.128, "b": 0.172, "c": 0.124}, "H": {"a": 0.183, "b": 0.232, "c": 0.19}, "Br": {"a": 0.142, "b": 0.151, "c": 0.139}}}, "structure": {"cell": {"a": 14.031, "b": 7.128, "c": 13.854, "beta": 103.03}, "sites": [["Na", "4e", 0, 0.1212, 0.25], ["Na", "4e", 0, 0.6339, 0.25], ["C", "8f", 0.1132, 0.1022, 0.6157], ["C", "8f", 0.1657, 0.083, 0.4599], ["C", "8f", 0.2135, 0.0473, 0.6699], ["C", "8f", 0.2246, 0.4556, 0.8915], ["O", "8f", 0.0454, 0.1258, 0.6565], ["O", "8f", 0.1535, 0.3596, 0.8571], ["O", "8f", 0.1489, 0.1151, 0.3709], ["N", "8f", 0.101, 0.1347, 0.5164], ["N", "8f", 0.2505, 0.493, 0.9917], ["H", "8f", 0.0377, 0.2005, 0.4791], ["H", "8f", 0.2044, 0.4464, 0.0349], ["H", "8f", 0.2107, 0.0359, 0.2349], ["H", "8f", 0.2483, 0.3221, 0.3021], ["Br", "8f", 0.0847, 0.3701, 0.125]], "relaxed_in": "r²SCAN+rVV10", "starting_structure": "a measured one from the Crystallography Open Database"}, "ground_state": {"method": "r²SCAN+rVV10", "program": "dft", "energy_above_hull_meV_per_atom": 88, "magnetic_order": "none"}, "notes_on_the_results": {"notes": ["The zone's boundary is listed only where a wave doubles the cell. The softest mode there has 38% of its kinetic energy on Br, 22% on O, 19% on C and 11% on Na, and moves the atoms mostly along b. H moves furthest.", "The remaining notes are on the crystal's structure and ground state.", "Its volume ends 5% smaller than in the measured structure from which it began."]}, "run_times": {"this_property": ["r²SCAN+rVV10 single point, 410 runs: from 11 s (60 atoms, 24 k-points) to 1.7 min (120 atoms, 12 k-points) on 16 vCPUs, summing to 4.0 h.", "r²SCAN DFPT permittivity and Born charges with their ground state (60 atoms, 16 k-points, further k-points of its own for the field's response): 52 s on 16 vCPUs (Intel Xeon).", "phonopy, phonon spectrum and thermal properties from given force constants (60 atoms): 32 s on 4 vCPUs (AMD EPYC).", "phonopy, phonon density of states from given force constants (60 atoms): 30 s on 4 vCPUs (Intel Xeon).", "phonopy, phonon dispersion from given force constants (60 atoms): 4 s on 4 vCPUs (Intel Xeon).", "Together these used 64 vCPU-hours."]}}